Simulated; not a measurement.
{"title": "Cl• breaking the Si–Ge back bond of (*Ge)₂(*GeCl)SiCl, from the Si side, on Si₀.₅Ge₀.₅(100)-(2×1), with one Cl on each dimer atom, at site 4", "sort": "a radical's attack on a back bond", "process": "chemical etching, by neutral molecules or atoms in a vacuum, with no ions, light or solvent", "equation": "(*Ge)₂(*GeCl)SiCl + Cl(g) → (*Ge)(*GeCl)SiCl₂ + *Ge•", "notation": "A star marks an atom that is bound to the rest of the solid, a dot a dangling bond, and (g) one molecule or atom in the gas.", "surface": "Si₀.₅Ge₀.₅(100)-(2×1), with one Cl on each dimer atom.", "molecules": ["Cl, chlorine atom"], "series": [{"series": "A radical breaks one of a surface atom's bonds (the surface: Si₀.₅Ge₀.₅(100)-(2×1), with one Cl on each dimer atom; the site: 4; the bond: to *Ge (a back bond); the atom's end groups: Cl; the atom's bonds to the solid: 3; the atom that the radical attacks: the reacting one)", "what_changes": "the etchant", "here": "Cl"}, {"series": "A radical breaks one of a surface atom's bonds (the etchant: Cl; the surface: Si₀.₅Ge₀.₅(100)-(2×1), with one Cl on each dimer atom; the site: 4; the atom's end groups: Cl; the atom's bonds to the solid: 3; the atom that the radical attacks: the reacting one; the kind of bond: one to the solid)", "what_changes": "the bond", "here": "to *Ge (a back bond)"}, {"series": "A radical breaks one of a surface atom's bonds (the etchant: Cl; the atom's end groups: Cl; the atom's bonds to the solid: 3; the atom that the radical attacks: the reacting one; the kind of bond: one to the solid)", "what_changes": "the surface and its site, and where an atom has unlike bonds the one that breaks", "here": "Si₀.₅Ge₀.₅(100)-(2×1), with one Cl on each dimer atom; site 4; (*Ge)₂(*GeCl)SiCl; bond to *Ge (a back bond)"}, {"series": "A radical breaks one of a surface atom's bonds (the etchant: Cl; the surface: Si₀.₅Ge₀.₅(100)-(2×1), with one Cl on each dimer atom; the site: 4; the atom's end groups at first: Cl; the atom that the radical attacks: the reacting one; the kind of bond: one to the solid; the earlier steps' gas: Cl₂)", "what_changes": "the number of earlier steps on that atom, and where an atom has unlike bonds the one that breaks", "here": "0, (*Ge)₂(*GeCl)SiCl, bond to *Ge (a back bond)"}, {"series": "A radical breaks one of a surface atom's bonds (the etchant: X; the surface: Si₀.₅Ge₀.₅(100)-(2×1), with one X on each dimer atom; the site: atom 53, (*Ge)₂(*GeX)SiX; the bond: to *Ge (a back bond); the atom's end groups: X; the atom's bonds to the solid: 3; the atom that the radical attacks: the reacting one)", "what_changes": "the halogen X", "here": "Cl"}], "method": {"slab": "The slab was cut from the bulk crystal, with 7 atomic layers and an H-capped back. The lowest 2 layers and their H are held. For this record DFT relaxed all but the 32 held atoms of the slab's 80 (Ge₂₈Si₂₈H₁₆Cl₈), in a periodic cell of 11.07 by 11.07 Å at 90° (1.22 nm²) that is 27.5 Å high.", "dft": "Plane-wave PAW DFT, with a cutoff of 510 eV (around which the plane waves fade out), a 2×2 mesh of k-points shifted from Γ by 0.5 and 0.5 of a step, Gaussian smearing of 0.01 eV and a dipole correction. Each gas is one molecule in a box, at the same cutoff. Structures were converged on r²SCAN+rVV10's own forces, to 0.03 eV/Å unless a doubt says otherwise, by our optimiser, in which a learned potential only chooses the next point. Each energy is then a single point with a search for lower electronic states, magnetic ones included. The values in HSE06-D3(BJ), rev-vdW-DF2 and RPBE are such single points on r²SCAN+rVV10's structures, and not those methods' own minima or saddles. RPBE has no dispersion term, so can put a state that dispersion binds, as it does a large adsorbed molecule, far too high.", "search": "Paths were searched with the potential PET-MAD (PET-MAD-S 1.6, learned from r²SCAN without spin), with D3(BJ) added. From 2 choices of reacting atoms it relaxed 98 poses with the bonds half made, tried to climb from 7 of them to saddles, and drove the bonds from 10 other starts, and found 10 paths, repeats included. 3 of the lowest paths were then tried in DFT. The record gives one that runs downhill from the gas if there is one, and otherwise the lowest, preferring those without side reactions. Each saddle has a negative curvature in DFT, and was followed down on both sides. A lower path, or another reaction altogether, may exist. Any barrier between the gas and the path's start wasn't searched for in DFT. Beside those counts, a second search from 24 new starts, with another learned potential, offered DFT two further paths. The path that is given came from it. Paths that begin after some other reaction were refused. The lowest product was also sought by a second search, from new starts. DFT also relaxed an adsorbed form that an earlier search had met on this surface, for this step or another. That didn't give this record's adsorbed state.", "clusters": "A value “on a cluster” is the slab's in HSE06-D3(BJ), plus the named method's less HSE06-D3(BJ)'s on H15Cl2Ge4Si5, which is cut from each structure around the reacting atoms, with H on its 15 cut bonds. A gas is its own cluster. Those runs are the DFT code's, all-electron and scalar-relativistic, with the functionals in x2c-TZVPPall with added diffuse functions, and with no counterpoise correction. Whatever the cluster leaves out, such as most of a molecule's binding by dispersion, stays the hybrid's.", "zero_point_terms": "They are harmonic, from the vibrations of 9 atoms at and around the reacting bonds, with all the others held.", "warnings": "The optimiser's points go through the program's interface for dynamics, which can warn of a trajectory's energy whenever the search jumps to an unrelated structure. A real change of electronic state at a given structure shows against its single point, and is then listed as a doubt."}, "known_errors": ["For five abstractions of H from silanes and germane by H or Br atoms in the gas, whose measured activation energies are 0.03 to 0.22 eV, r²SCAN+rVV10 and HSE06-D3(BJ) gave no barrier, and CCSD(T) on r²SCAN+rVV10's paths was 67% too low, so all missed our mark. The highest step of one atom's removal didn't predict the measured activation energies of eight whole etches of Si and SiO₂, and missed our mark. Three of those, all by halogens or their atoms, had a stage for which no path to a stable product was found, and the other five were off by 0.8 eV on average (about 80%).", "In a random 44 steps with a whole barrier, a harder search from another seed moved that by a mean 0.04 eV (3%), and lowered no highest saddle by over 0.05 eV, but in two it found only a barrier 0.3 or 0.5 eV (5 or 48%) higher. Of eight with a partial or stray path, it lowered one by 1.05 eV (75% of those barriers' mean). Of 11 with no barrier, it gave a saddle in one. ", "Energies are electronic ones, extrapolated to no smearing, with no zero-point, thermal or entropy terms and no spin–orbit coupling. They hold for this slab and coverage, and the slab's size wasn't varied for this case.", "A radical's barrier depends on the side from which it comes, and even a harder search can miss the best side. "], "doubts": ["Semilocal DFT spreads an unpaired electron too widely, which usually lowers a radical's barriers, and can remove them.", "Spin–orbit coupling is left out. It lowers a free halogen atom more than a bound one, so energies from the gas are too low, slightly for Cl and most for I.", "The alloy is one random arrangement, with each layer half Ge and every dimer Si–Ge, whereas Ge gathers at a real face.", "Some of these results are doubtful; see the notes after them."], "reacting_bonds": {"mechanism_searched": "The radical binds to the reacting Si atom, and the bond parts. An attack on the bond's other atom is another step.", "site_and_mechanism": "directly", "bonds_to_form": ["Si53–Cl81"], "bonds_to_break": ["Si53–Ge45"]}, "outcome": "One saddle was found on the path.", "values": [{"quantity": "barrier", "definition": "The energy of the saddle less that of the path's start.", "eV": {"r²SCAN+rVV10": 0.03, "HSE06-D3(BJ)": 0.02, "rev-vdW-DF2": 0.03, "RPBE": -0.01, "ωB97M-V on a cluster": 0.02}, "agreement": "The slab's 3 methods with dispersion span 0.01 eV.", "zero_point_term_to_add_eV": {"r²SCAN+rVV10": 0.0}}, {"quantity": "saddle's energy from the gas", "definition": "The energy of the saddle less that of the reactants apart. It's negative where the saddle lies below the gas's level.", "eV": {"r²SCAN+rVV10": -0.29, "HSE06-D3(BJ)": -0.23, "rev-vdW-DF2": -0.41, "RPBE": -0.14, "ωB97M-V on a cluster": -0.18}, "agreement": "The slab's 3 methods with dispersion agree on the sign, and span 0.18 eV, or 62% of r²SCAN+rVV10's value. RPBE, without dispersion, has the same sign as r²SCAN+rVV10.", "zero_point_term_to_add_eV": {"r²SCAN+rVV10": 0.01}}, {"quantity": "reverse barrier", "definition": "The energy of the saddle less that of the path's end.", "eV": {"r²SCAN+rVV10": 1.38, "HSE06-D3(BJ)": 1.31, "rev-vdW-DF2": 1.45, "RPBE": 0.99, "ωB97M-V on a cluster": null}, "agreement": "The slab's 3 methods with dispersion span 0.14 eV, or 10% of r²SCAN+rVV10's value.", "zero_point_term_to_add_eV": {"r²SCAN+rVV10": -0.01}}, {"quantity": "adsorption energy", "definition": "The energy of the path's start less that of the reactants apart. It's negative where the gas binds, before it reacts. Only places near the reacting sites were searched.", "eV": {"r²SCAN+rVV10": -0.31, "HSE06-D3(BJ)": -0.24, "rev-vdW-DF2": -0.44, "RPBE": -0.13, "ωB97M-V on a cluster": -0.2}, "agreement": "The slab's 3 methods with dispersion agree on the sign, and span 0.20 eV, or 65% of r²SCAN+rVV10's value. RPBE, without dispersion, has the same sign as r²SCAN+rVV10.", "zero_point_term_to_add_eV": {"r²SCAN+rVV10": 0.01}}, {"quantity": "reaction energy", "definition": "The energy of the path's end less that of the reactants apart. It's negative where the step releases energy. The product is the minimum in which this path ends, and may not be the lowest.", "eV": {"r²SCAN+rVV10": -1.67, "HSE06-D3(BJ)": -1.53, "rev-vdW-DF2": -1.86, "RPBE": -1.13, "ωB97M-V on a cluster": null}, "agreement": "The slab's 3 methods with dispersion agree on the sign, and span 0.33 eV, or 20% of r²SCAN+rVV10's value. RPBE, without dispersion, has the same sign as r²SCAN+rVV10.", "zero_point_term_to_add_eV": {"r²SCAN+rVV10": 0.02}}], "rate_constants": {"about": "log₁₀ of rates in s⁻¹ over one saddle at one site, by harmonic transition-state theory. Each takes its method's energies, and r²SCAN+rVV10's quantum vibrations of the atoms that the zero-point terms cover, with those under 50 cm⁻¹ raised to that. The spread is that of the methods with dispersion. It isn't the whole error, since tunnelling, other paths, anharmonic motion and the other atoms' entropy are left out. None is given where a barrier is too low for the theory, or from a molecule that the method binds by under 3kT. They haven't been checked against measurements, and aren't rates of growth or etching.", "tables": [{"of": "Backwards from the path's end over the saddle.", "rates": [{"celsius": 25, "log10_per_second": {"r²SCAN+rVV10": -10.6, "HSE06-D3(BJ)": -9.3, "rev-vdW-DF2": -11.7, "RPBE": -3.9}, "spread_in_decades": 2.4}, {"celsius": 250, "log10_per_second": {"r²SCAN+rVV10": -0.5, "HSE06-D3(BJ)": 0.2, "rev-vdW-DF2": -1.1, "RPBE": 3.3}, "spread_in_decades": 1.3}, {"celsius": 600, "log10_per_second": {"r²SCAN+rVV10": 4.8, "HSE06-D3(BJ)": 5.3, "rev-vdW-DF2": 4.4, "RPBE": 7.1}, "spread_in_decades": 0.9}]}]}, "notes": ["ωB97M-V on a cluster gave no energy for the path's end. A closed shell or a doublet on the cluster can't stand for the slab's spin."], "states": {"about": "All of these are r²SCAN+rVV10's, unless a key names another method. An atom's number is its place in the cell, and a bonded neighbour is any atom within about 1.3 times the sum of the covalent radii, which at a saddle can be a mere contact. Energies count from the surface before the step, with any arriving gas far away. An imaginary wavenumber is from DFT's curvature along a direction that the optimiser's model gave, so its size is a lower limit. Bader's charges are left out where their basins were doubtful, and on a slab with covalent bonds between like atoms, where their signs can mislead. Löwdin's are on another scale, and are too positive by the electrons that their orbitals miss, as their mean shows. Atoms' moments are Hirshfeld's. A slab's gap and edges are those of the whole thin slab at its k-points, surface states and underside included, so they aren't the material's own. Those points omit Γ, so they can overstate even the slab's gap, and serve only to compare states. The dipole is the whole cell's, and is positive where its positive end is on top.", "in_order": [{"state": "the surface before the step", "is": "a minimum", "lengths_Å": {"Si53–Ge45": 2.39}, "bonded_neighbours_Å": {"Ge45": "Si53 2.39, Si37 2.41, Si40 2.43, Ge52 2.45", "Si53": "Cl77 2.04, Ge46 2.38, Ge45 2.39, Ge50 2.46"}, "loewdin_charges_e": {"Ge45": -0.09, "Si53": 0.45, "mean of all atoms": 0.04}, "gap_eV": {"r²SCAN+rVV10": 1.48, "HSE06-D3(BJ)": 1.89}, "band_edges_from_the_vacuum_eV": {"r²SCAN+rVV10": {"highest_filled": -6.31, "lowest_empty": -4.83}, "HSE06-D3(BJ)": {"highest_filled": -6.61, "lowest_empty": -4.71}}, "dipole_e_Å": -0.9}, {"state": "the arriving gas", "is": "an atom of Cl", "bonded_neighbours_Å": {"Cl81": "none"}, "loewdin_charges_e": {"Cl81": 0.01, "mean of all atoms": 0.01}, "moments_muB": {"molecule": 1.0, "Cl81": 1.0}}, {"state": "the path's start", "is": "a minimum", "energy_eV": -0.31, "lengths_Å": {"Si53–Cl81": 5.02, "Si53–Ge45": 2.39}, "bonded_neighbours_Å": {"Ge45": "Si53 2.39, Si37 2.41, Si40 2.43, Ge52 2.45", "Si53": "Cl77 2.03, Ge46 2.38, Ge45 2.39, Ge50 2.46", "Cl81": "none"}, "loewdin_charges_e": {"Ge45": -0.09, "Si53": 0.46, "Cl81": -0.18, "mean of all atoms": 0.04}, "moments_muB": {"cell": 1.0, "Cl81": 0.75, "Cl78": 0.15}, "gap_eV": {"r²SCAN+rVV10": 0.32, "HSE06-D3(BJ)": 0.88}, "dipole_e_Å": -1.17}, {"state": "the saddle", "is": "a saddle", "energy_eV": -0.29, "lengths_Å": {"Si53–Cl81": 5.02, "Si53–Ge45": 2.39}, "angles_deg": {"Ge45–Si53–Cl81": 145}, "imaginary_wavenumber_per_cm": 19, "bonded_neighbours_Å": {"Ge45": "Si53 2.39, Si37 2.41, Si40 2.43, Ge52 2.45", "Si53": "Cl77 2.03, Ge46 2.38, Ge45 2.39, Ge50 2.46", "Cl81": "none"}, "loewdin_charges_e": {"Ge45": -0.09, "Si53": 0.45, "Cl81": -0.18, "mean of all atoms": 0.04}, "moments_muB": {"cell": 1.0, "Cl81": 0.76, "Cl78": 0.15}, "gap_eV": {"r²SCAN+rVV10": 0.44, "HSE06-D3(BJ)": 1.01}, "dipole_e_Å": -1.2}, {"state": "the path's end", "is": "a minimum", "energy_eV": -1.67, "lengths_Å": {"Si53–Cl81": 2.09, "Si53–Ge45": 3.04}, "bonded_neighbours_Å": {"Ge45": "Si37 2.40, Si40 2.43, Ge52 2.47", "Si53": "Cl77 2.06, Cl81 2.09, Ge46 2.44, Ge50 2.47", "Cl81": "Si53 2.09"}, "loewdin_charges_e": {"Ge45": -0.05, "Si53": 0.64, "Cl81": -0.2, "mean of all atoms": 0.04}, "moments_muB": {"cell": 1.0, "Ge45": 0.35}, "gap_eV": {"r²SCAN+rVV10": 0.26, "HSE06-D3(BJ)": 0.57}, "dipole_e_Å": -0.92}]}, "structures": {"about": "Positions in Å of the reacting groups and the atoms that hold them, with the vacuum along +z. The minima and saddles are r²SCAN+rVV10's. The slab is periodic in its plane, so two bonded atoms may be printed a cell apart.", "the path's start": "Si37 8.28 5.54 12.37; Si40 11.10 2.77 12.57; Ge45 9.65 4.23 13.86; Ge46 12.36 6.95 13.93; Ge50 8.80 7.78 15.09; Ge52 7.76 3.32 15.13; Si53 10.53 6.03 15.16; Cl77 10.96 5.53 17.08; Cl81 13.74 6.54 18.98", "the saddle": "Si37 8.28 5.54 12.37; Si40 11.10 2.76 12.57; Ge45 9.65 4.22 13.86; Ge46 12.36 6.95 13.92; Ge50 8.81 7.78 15.09; Ge52 7.76 3.32 15.13; Si53 10.54 6.03 15.15; Cl77 11.01 5.53 17.06; Cl81 13.10 7.24 19.29", "the path's end": "Si37 8.29 5.53 12.36; Si40 11.09 2.77 12.57; Ge45 9.71 4.31 13.86; Ge46 12.32 6.94 14.02; Ge50 8.69 7.79 15.14; Ge52 7.80 3.36 15.11; Si53 10.68 6.47 15.76; Cl77 10.93 4.71 16.82; Cl81 11.12 7.82 17.29"}, "notes_on_the_results": {"doubts": ["One of the adsorbed forms that were tried reacted as DFT relaxed it, by this step or another, so there may be a way with no barrier.", "At the saddle none of the step's own bonds is clearly forming or breaking: each is either well beyond a bond's length or little changed by the unstable mode, in which Cl81 moves most. So it's either a very loose saddle or that of another motion on the way, such as a group's turning. Values that rest on it are this path's, and a better path may lie lower.", "The single point of the path's end has a force of 0.26 eV/Å, where the run that made its structure had 0.01.", "The program warned of the electronic state or energy of the path's end (changed spin)."]}, "run_times": ["search for the step's paths with the learned potential PET-MAD and D3(BJ) (81 atoms): 959 s on 16 vCPUs (Intel Xeon).", "starts for a second search with the learned potential PET-MAD and D3(BJ) (81 atoms): 88 s on 8 vCPUs (Intel Xeon).", "searches for saddles and their ends with a learned potential, and not DFT (81 atoms): 80 s on one shared H100.", "single points on a second search's paths with the learned potential PET-MAD and D3(BJ) (81 atoms): 43 s on 4 vCPUs (AMD EPYC).", "r²SCAN+rVV10 relaxation, with the learned potential PET-MAD choosing the steps, 5 runs (80 to 81 atoms): 54 to 4,243 s each on 16 vCPUs (AMD EPYC 9755, Intel Xeon).", "r²SCAN+rVV10 single point, with a search for lower electronic states, 8 runs (80 to 81 atoms): 100 to 363 s each on 16 vCPUs (AMD EPYC, Intel Xeon 6975P-C).", "r²SCAN+rVV10 relaxation of a molecule in the DFT code, with the learned potential PET-MAD choosing the steps (1 atoms): 75 s on 8 vCPUs (AMD EPYC).", "r²SCAN+rVV10 single point of a molecule in the DFT code, with a search for lower electronic states (1 atoms): 127 s on 8 vCPUs (AMD EPYC).", "r²SCAN+rVV10 search for saddles and their ends in the DFT code, with the learned potential PET-MAD choosing the steps (81 atoms): 16,655 s on 16 vCPUs (Intel Xeon).", "search for the lowest product with the learned potential PET-MAD and D3(BJ) (81 atoms): 204 s on 16 vCPUs (AMD EPYC).", "first guesses at the step's saddles with the learned potential PET-MAD and D3(BJ) (81 atoms): 217 s on 16 vCPUs (AMD EPYC).", "relaxations with a learned potential, and not DFT (81 atoms): 29 s on one shared H100.", "checks of the proposed structures with the learned potential PET-MAD and D3(BJ) (81 atoms): 21 s on 8 vCPUs (AMD EPYC).", "rev-vdW-DF2 single point of a molecule in the DFT code, with a search for lower electronic states (1 atoms): 102 s on 8 vCPUs (AMD EPYC).", "RPBE single point of a molecule in the DFT code, with a search for lower electronic states (1 atoms): 35 s on 8 vCPUs (AMD EPYC).", "HSE06-D3(BJ) single point of a molecule in the DFT code, with a search for lower electronic states (1 atoms): 33 s on 8 vCPUs (AMD EPYC).", "rev-vdW-DF2 single point, with a search for lower electronic states (80 atoms): 73 s on 16 vCPUs (AMD EPYC).", "RPBE single point, with a search for lower electronic states (80 atoms): 45 s on 16 vCPUs (AMD EPYC).", "HSE06-D3(BJ) single point, with a search for lower electronic states (80 atoms): 18 s on one H200.", "rev-vdW-DF2 single points on 3 structures in the DFT code, with a search for lower electronic states (81 atoms): 363 s on 16 vCPUs (Intel Xeon).", "RPBE single points on 3 structures in the DFT code, with a search for lower electronic states (81 atoms): 412 s on 16 vCPUs (AMD EPYC).", "HSE06-D3(BJ) single points on 3 structures in the DFT code, with a search for lower electronic states (81 atoms): 76 s on one H100.", "r²SCAN+rVV10 force constants by finite differences in the DFT code, 4 runs (80 to 81 atoms): 1,023 to 2,417 s each on 16 vCPUs (Intel Xeon).", "r²SCAN+rVV10 force constants by finite differences in the DFT code (1 atoms): 80 s on 8 vCPUs (AMD EPYC).", "single points of a molecule or a capped cluster in HSE06-D3(BJ), ωB97M-V, r²SCAN+rVV10, in a triple-zeta basis, in the DFT code, 4 runs (1 to 26 atoms): 4 to 470 s each on 8 vCPUs (AMD EPYC, Intel Xeon)."]}